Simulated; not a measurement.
{"formula": "CaPt2B2C", "space_group": "I4/mmm", "property": "electric field gradients and quadrupole couplings", "method": {"name": "r²SCAN", "program": "dft", "known_error": "These runs use's own PAW data, which differ from the ground state's."}, "notes": ["The gradients are for atoms at rest. Vzz is the tensor's principal value of largest size. A coupling is the size of eQVzz/h, for the isotope's tabulated quadrupole moment Q (Stone, IAEA, INDC(NDS)-0833, 2021).", "Spin–orbit coupling is left out, which can move the gradients at and beside Pt. In our tests it moved some heavy elements' by next to nothing, and Bi's in Bi₂Se₃ by over half.", "We haven't compared a gradient at Pt with measurement, so the known error doesn't cover it."], "caution": "Some of these results are doubtful; see the notes after them.", "structure": {"cell": {"a": 3.824, "c": 10.606}, "sites": [["Ca", "2a", 0, 0, 0], ["Pt", "4d", 0, 0.5, 0.25], ["B", "4e", 0, 0, 0.362], ["C", "2b", 0, 0, 0.5]], "relaxed_in": "r²SCAN", "starting_structure": "a calculated one from the Alexandria database"}, "values": {"sites": {"Ca": {"Vzz_1e21_V_per_m2": 1.39, "asymmetry": 0.0, "isotope": "43Ca", "quadrupole_coupling_size_MHz": 1.37, "highest_NQR_line_MHz": 0.293}, "Pt": {"Vzz_1e21_V_per_m2": 31.2, "asymmetry": 0.0, "Vzz_axis": "along c"}, "B": {"Vzz_1e21_V_per_m2": -1.81, "asymmetry": 0.0, "isotope": "11B", "quadrupole_coupling_size_MHz": 1.77, "highest_NQR_line_MHz": 0.886}, "C": {"Vzz_1e21_V_per_m2": -2.6, "asymmetry": 0.0}}}, "ground_state": {"method": "r²SCAN", "program": "dft", "energy_above_hull_meV_per_atom": 24, "magnetic_order": "none"}, "notes_on_the_results": {"notes": ["By Löwdin's projections in the DFT code, Pt's d orbitals hold 8.84 electrons, and dxy + dx²−y² − (dxz + dyz)/2 − dz² is −0.18, with z along the axis of Vzz. These counts move charge from anions to cations, so they compare only between sites with like neighbours, and to about 0.03 electron. A positive imbalance makes Vzz more positive, but uneven p orbitals, which aren't counted, often outweigh it.", "The gradient at Pt is what is left of large parts that cancel.", "At Ca, B and C, a coarser mesh of k-points may change the gradient by up to a quarter, or by 0.04 × 10²¹ V/m² where it is small."]}, "run_times": {"this_property": ["r²SCAN single point with electric field gradients (6 atoms, 5,400 k-points): 74 s on 4 vCPUs (Intel Xeon).", "r²SCAN single point with electric field gradients on a coarser k-mesh as a check (6 atoms, 2,304 k-points): 22 s on 4 vCPUs (Intel Xeon).", "r²SCAN single point (6 atoms, 1,125 k-points): 9 s on 4 vCPUs (AMD EPYC).", "Together these used 7.0 vCPU-minutes."]}}